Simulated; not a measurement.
{"formula": "Y6MnSi2S14", "space_group": "P3", "property": "surface energy and band edges", "of": {"face": "(1 0 -1 1)", "terminations": ["S, with half a plane of S at 0.30 Å, Y (out of YS) at 1.15 Å and Y at 1.61 Å beneath it as cut", "S (out of YS), with half a plane of S at 0.75 Å and Y at 1.18 Å beneath it as cut"]}, "method": {"name": "r²SCAN on a slab", "program": "dft"}, "notes": ["The cut isn't flat, but goes round some atoms.", "The cut breaks 16.8 Y–S (2.74 to 3.20 Å) bonds per nm², for the two new faces together.", "The slab's two sides differ, so its energy and stress are their means, and any pair of numbers is in the order of the terminations.", "The slab is bare and stoichiometric. A learned potential (PET-OMat) chose its cut and starting positions, from which r²SCAN relaxed it, with its middle held.", "The remaining notes are on the crystal's structure and ground state.", "r²SCAN can choose the wrong magnetic order, or give one to a crystal that really has none."], "caution": "The crystal's structure or ground state is in some doubt; see the notes after the results.", "structure": {"cell": {"a": 9.864, "c": 5.675}, "sites": [["Y", "3d", 0.1296, 0.3573, 0], ["Y", "3d", 0.3586, 0.229, 0.5053], ["Mn", "1a", 0, 0, 0.2815], ["Si", "1b", "1/3", "2/3", 0.4115], ["Si", "1c", "2/3", "1/3", 0.9192], ["S", "1b", "1/3", "2/3", 0.7812], ["S", "1c", "2/3", "1/3", 0.2883], ["S", "3d", 0.0909, 0.2503, 0.527], ["S", "3d", 0.1066, 0.5841, 0.2637], ["S", "3d", 0.2498, 0.1569, 0.0433], ["S", "3d", 0.5222, 0.1069, 0.77]], "relaxed_in": "r²SCAN", "starting_structure": "a calculated one from the Materials Project", "slab": {"atoms": 92, "thickness_A": 18.9, "surface_cell": {"a": 9.86, "b": 11.38, "gamma": 115.7}}}, "values": {"mean_surface_energy_J_per_m2": null, "ionisation_energy_eV": null, "electron_affinity_eV": null}, "ground_state": {"method": "r²SCAN", "program": "dft", "energy_above_hull_meV_per_atom": 0, "magnetic_order": "antiferromagnetic"}, "notes_on_the_results": {"notes": ["The slab, or the cell that it's set against, may not have kept the crystal's state of spins and orbitals, since the slab has under a quarter of that cell's gap. More than 3.5 Å below the face, neighbouring atoms move 0.5 Å against each other as the slab relaxes, so it may no longer be a piece of this crystal. So its figures are unreliable, and none is given as a value.", "The remaining notes are on the crystal's structure and ground state.", "Without a U, the gap in r²SCAN of a compound with moments on an open d shell can be several times too narrow."], "on_the_method": {"known_error": "None applies, since it gives no value."}}, "run_times": {"this_property": ["The learned potential PET-OMat, first guess at the structure, which DFT may not use (46 atoms): 11 s on 4 vCPUs (AMD EPYC).", "The learned potential PET-OMat, screening and relaxations of candidate slabs, 5 runs: from 88 s (at most 96 atoms, 1 face) to 6.2 min (at most 200 atoms, 5 faces) on 16 vCPUs, summing to 17 min.", "r²SCAN single point, 23 runs (spin-polarised): from 23 s (46 atoms, 18 k-points) to 21 min (138 atoms, 6 k-points, cell with vacuum) on 16 vCPUs, summing to 1.8 h.", "r²SCAN single point, 6 runs (138 atoms, spin-polarised, cell with vacuum): from 9.2 min to 32 min (both of those: 30 k-points) on 32 vCPUs, summing to 98 min.", "r²SCAN relaxation in a fixed cell, 5 runs (4 k-points, spin-polarised, cell with vacuum): from 87 s (92 atoms, 6 steps) to 5.9 min (138 atoms, 6 steps) on 16 vCPUs, summing to 18 min.", "r²SCAN single point with band energies, 3 runs (spin-polarised): from 45 s (46 atoms, 12 k-points, bands at 1 k-point) to 14 min (138 atoms, 4 k-points, bands at 14 k-points, cell with vacuum) on 16 vCPUs (Intel Xeon), summing to 24 min.", "HSE06 single point with band energies (46 atoms, 8 k-points, bands at 5 k-points, spin-polarised): 8.5 min on 32 vCPUs (AMD EPYC).", "HSE06 single point, 2 runs (92 atoms, 4 k-points, spin-polarised, cell with vacuum): 7.8 to 9.6 min each on 16 vCPUs (AMD EPYC).", "Together these used 105 vCPU-hours.", "These runs were for 8 cuts of its faces together."]}}